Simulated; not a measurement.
{"fragment": "C", "formula": "C", "covered_by": "CO*, 6 in the cell, or 5.9 a nm²", "face": "Ru(0001)", "about": "Part of a network of reactions for the thermal atomic layer deposition of Ru on itself. The slab was cut from the crystal at rev-vdW-DF2's lattice (a = 2.711, c = 4.276 Å), and is 6.4 Å thick, with its lowest 50% of atoms held. In rev-vdW-DF2's tests of this slab with Cl, CO and an adatom, a finer k-mesh than the energies' moved an energy of adsorption by up to 0.01 eV (0.5%), a wider cell (where the site was the same) by 0.01 eV (0.6%), and more held layers by 0.07 eV (3.3%), where the percentages are of those energies' mean size.", "method": "Plane-wave PAW DFT in our DFT code. rev-vdW-DF2 made the structures and vibrations, from starts that learned potentials proposed, and r²SCAN+rVV10, optB88-vdW and RPBE are single points on those structures. optB88-vdW is close kin to rev-vdW-DF2, so their agreement shows little. RPBE has no dispersion, so it binds large fragments too weakly, to the slab and to each other. A star marks what is adsorbed. Energies are electronic, with no zero-point energy unless they say so. PET-MAD ran with D3 dispersion. The slab is Ru64, with its lowest 32 atoms held, in a cell of 1.02 nm² by 22.5 Å, with a dipole correction. Its k-mesh is 2×2 shifted for structures and 3×3 shifted for energies, which are extrapolated from a Gaussian smearing of 0.2 eV. Each energy had a search for lower electronic states. rev-vdW-DF2's also tested for a magnet, and the other methods have spin only where it found one. In a bond or a structure the slab's atoms are marked (s) and the layer's (l), and z is from the slab's highest atom under the layer alone. Atoms count as bonded within 1.22 times the sum of their covalent radii plus 0.1 Å, and hollows of different stacking aren't told apart. Wavenumbers are with the slab held still, so by the reduced mass the stretch of a bond to one of its atoms is too low, by up to about half where that atom is much the lighter. The layer is held still too, so the stretch of a heavy atom's bond to one of its light atoms can be several times too low. The layer's copies are spectators, and whatever the equation names is added to them. Every structure has that same count, which stay whole on the slab but are arranged anew, and its energy is taken against the layer alone, as its own search arranged it, which needn't be the lowest way. What is added can squeeze the spectators into the rest of a small cell, which can cost more than on a wide face at this coverage. Only a metal atom that is added, bare or in a complex, may bond to spectators, and not if one of its ligands is their like. Any other bond to one counts as another species, and so as another step. Whether such a layer would form, or last at a process's temperature, isn't tested here.", "the_layer_alone_in_rev-vdW-DF2": {"copies_by_their_bonds": {"C to 1 Ru": 6}}, "known_errors": ["Against 9 binding energies of H, O and small molecules on Ru, Rh and Ir, derived from measurements, the mean absolute error was 0.33 eV (29% of the mean size) in rev-vdW-DF2, 0.49 (43%) in r²SCAN+rVV10, 0.33 (29%) in optB88-vdW and 0.29 (25%) in RPBE. In rev-vdW-DF2, all of them were too strong. RPBE's error is mostly that of NH₃ and two alkanes, which it binds too weakly or not at all. In rev-vdW-DF2, 7 differences between them of over 0.2 eV (0.61 on average) were 25% off, and 100% had the right sign. So rev-vdW-DF2 missed our pass mark (0.2 eV and 25%, with differences under 50% off and 85% right in sign). Trends between faces are barely tested. No measured case had a halogen, a precursor or a large ligand, or was on Mo or a compound.", "That check is of clean faces. Among spectators only two values were checked, water's binding among O on Ru and CO's barrier to burning among O on Rh (with 0.44 of a layer, against the measured 0.5), and the mean absolute error was 0.18 eV (20% of the mean size) in rev-vdW-DF2, 0.33 (37%) in r²SCAN+rVV10, 0.18 (21%) in optB88-vdW and 0.27 (30%) in RPBE. These are too few for a pass.", "A lower arrangement may exist. A fragment that is no step's reactant has seldom had such a start.", "Of 161 random states and tops on covered faces, a search twice as long from another seed found one lower by over 0.1 eV for 29 (18%), by 1.12 eV at most, and only a higher one for 25. It found one for 1 of the 2 that had none.", "In 14 random cases with no spin in the narrower cells, VASP's r²SCAN+rVV10 gave the saddles' heights over their two ends within 0.008 eV of this program's on average (1.0% of their mean size), and 0.04 eV at worst."], "search": "The learned potential PET-MAD relaxed 72 starts, and then 32 changes to the lowest. Some were set aside, as it bonded to a spectator (10 starts); a spectator broke up (2 starts). Another learned potential relaxed the lowest again. DFT relaxed 4 of the proposed structures.", "reaction": "CH4(g) → C* + 2 H2(g)", "its_energy_eV": {"covered": {"rev-vdW-DF2": 1.24, "r²SCAN+rVV10": 1.29, "optB88-vdW": 1.3, "RPBE": 1.66, "range": "0.42 eV, 31% of their mean size (0.06 eV without RPBE)", "signs": "agree"}, "clean": {"rev-vdW-DF2": 1.1, "r²SCAN+rVV10": 1.13, "optB88-vdW": 1.15, "RPBE": 1.46}}, "rise_from_the_clean_face_eV": {"rev-vdW-DF2": 0.14, "r²SCAN+rVV10": 0.16, "optB88-vdW": 0.15, "RPBE": 0.21, "range": "0.07 eV, 42% of their mean size (0.02 eV without RPBE)", "signs": "agree"}, "in_rev-vdW-DF2": {"bonded": "C to 3 Ru", "bonded_on_the_clean_face": "C to 3 Ru", "bonds_to_the_slab_Å": {"C1–Ru(s)": [1.9, 1.93, 1.93]}, "bader_charge_e": -0.6, "work_function_eV": {"the_layer_alone": 6.17, "with_it": 6.2}, "wavenumbers_cm-1": "491 517 579", "to_the_nearest_spectators_Å": ["C1–C(l) 3.49", "C1–C(l) 4.04", "C1–C(l) 4.07"], "structure_Å": "C1 0.00 0.00 0.92; Ru(s) -1.41 -0.81 -0.06; Ru(s) 0.04 1.66 -0.07; Ru(s) 1.45 -0.79 -0.07; C(l) 2.91 1.68 1.87; C(l) 2.73 -2.82 1.87; C(l) -1.06 3.81 1.87"}, "run_times": ["a search for a fragment's layers with the learned potential PET-MAD (104 atoms): 2,716 s on 16 vCPUs (AMD EPYC).", "anneals by molecular dynamics, and relaxations with a learned potential, and not DFT (76 atoms): 101 s on one shared H100.", "relaxations with a learned potential, and not DFT, 2 runs (76 to 77 atoms): 2 to 3 s each on one shared H100.", "rev-vdW-DF2 relaxation of a slab in our DFT code, 8 runs (76 to 77 atoms): 64 to 438 s each on 16 vCPUs (AMD EPYC, Intel Xeon).", "rev-vdW-DF2 single point on a slab in our DFT code, with a search for lower electronic states, 3 runs (76 to 77 atoms): 46 to 496 s each on 16 vCPUs (AMD EPYC, Intel Xeon).", "a search for a fragment's poses with the learned potential PET-MAD (65 atoms): 33 s on 16 vCPUs (AMD EPYC).", "a search for a fragment's poses among spectators with the learned potential PET-MAD (77 atoms): 252 s on 16 vCPUs (Intel Xeon).", "r²SCAN+rVV10 single point on a slab in our DFT code, with a search for lower electronic states, 2 runs (76 to 77 atoms): 111 to 507 s each on 16 vCPUs (AMD EPYC, Intel Xeon).", "optB88-vdW single point on a slab in our DFT code, with a search for lower electronic states, 2 runs (76 to 77 atoms): 48 to 82 s each on 16 vCPUs (AMD EPYC, Intel Xeon).", "RPBE single point on a slab in our DFT code, with a search for lower electronic states, 2 runs (76 to 77 atoms): 41 to 115 s each on 16 vCPUs (AMD EPYC, Intel Xeon).", "rev-vdW-DF2 force constants of an adsorbate by finite differences in our DFT code (77 atoms): 96 s on 16 vCPUs (AMD EPYC)."]}